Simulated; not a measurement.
{"formula": "CaLa3Bi2", "space_group": "P-4m2", "property": "orbital make-up of the electronic states", "method": {"name": "r²SCAN+rVV10, with Löwdin's projections of the states", "program": "our DFT code", "known_error": "In our tests on 61 crystals, our DFT code and VASP agreed within 0.05 eV on a centre and 1 point on a share nine times in ten, but another choice of orbitals often changes a share by 10 to 60% of itself, and typically moves a centre by 0.1 eV, or by 0.3 for an early metal's d and 0.7 for a metal's p."}, "notes": ["Our DFT code projects the states on free atoms' orbitals, made orthogonal by Löwdin's method, and our own script averages over energy, so counts and shares are approximate.", "A shell's centre is the mean energy of the middle 80% of its filled states, over all its element's atoms, and its marks are the means around their 10% and 90% points. Its count includes its share of the bonds, so a formally empty shell has one too.", "Energies are from the Fermi level, and states are counted down to −12 eV, or −17 for La 5d, Bi 6s and Bi 6p. A shell may have gaps between its marks, so its centre is a mean and needn't be a level. Weight in a distant band can pull a mark far out, and the centre too.", "Densities of states are of both spins, and are converged to about 5%, except beside narrow peaks and in dips. Those at the Fermi level are averaged over about 0.1 eV, so beside a steep edge they take in its tail.", "The rest of the states lies in shells that aren't named, such as most elements' outer s, or in no orbital, as between the atoms. Most metals' empty p shells aren't projected on, so their neighbours' counts and shares take in part of that weight.", "The empty d shell of Ca is projected on for the shares, and not for the counts.", "The d shells of Ca and La are wide enough to take in part of the neighbours' states, so their weight in the filled states and at the Fermi level can be too high.", "The f shell of La is empty in the free atom, so its count is mixed in from other states, and its weight in the filled states and at the Fermi level depends much on the projection.", "These states are calculated without spin–orbit coupling, which would split Bi 6p."], "caution": "The crystal's structure or ground state is in some doubt; see the notes after the results.", "structure": {"cell": {"a": 4.722, "c": 9.175}, "sites": [["Ca", "1a", 0, 0, 0], ["La", "1b", 0.5, 0.5, 0], ["La", "2g", 0, 0.5, 0.3556], ["Bi", "2g", 0, 0.5, 0.7242]], "relaxed_in": "r²SCAN+rVV10", "starting_structure": "a calculated one from the Alexandria database"}, "values": {"filled_shells": {"La 5d": {"electrons_per_atom": 2.3, "centre_eV": -1.54, "lower_mark_eV": -4.9, "upper_mark_eV": -0.2}, "La 4f": {"electrons_per_atom": 0.1, "centre_eV": -1.38, "lower_mark_eV": -3.5, "upper_mark_eV": -0.2}, "Bi 6s": {"electrons_per_atom": 1.6, "centre_eV": -10.93, "lower_mark_eV": -11.1, "upper_mark_eV": -10.8}, "Bi 6p": {"electrons_per_atom": 3.8, "centre_eV": -2.56, "lower_mark_eV": -3.5, "upper_mark_eV": -1.7}}, "states_at_the_fermi_level_per_eV_per_atom": 0.52, "mean_states_per_eV_per_atom_in_ranges_from_the_fermi_level": {"−1.5 to 0 eV": 0.57, "−0.3 to 0 eV": 0.74, "0 to 0.3 eV": 0.77, "0 to 1.5 eV": 1.38}, "shares_at_the_fermi_level_percent": {"La 5d": 68, "Ca 3d": 9, "La 4f": 6, "Bi 6p": 5, "the rest": 11}, "states_at_the_fermi_level_per_eV_per_atom_of_its_element": {"Ca 3d": 0.29, "La 5d": 0.71, "La 4f": 0.067, "Bi 6s": 0.006, "Bi 6p": 0.074}}, "ground_state": {"method": "r²SCAN+rVV10", "program": "our DFT code", "energy_above_hull_meV_per_atom": 83, "magnetic_order": "antiferromagnetic"}, "notes_on_the_results": {"notes": ["Within 1.5 eV of the Fermi level the density of states, per eV and atom and averaged over about 0.1 eV, is highest (4.64) at the upper end of that range. Within 1.5 eV of the Fermi level it is lowest (0.053) at −1.25 eV.", "The remaining notes are on the crystal's structure and ground state.", "Only some starts reach its moments, and DFT often gives such a metal moments that the real one lacks, so this one's may not be real."]}, "run_times": {"this_property": ["Our DFT code, r²SCAN+rVV10 single point with density of states, 2 runs (12 atoms, 192 k-points, 784-point k-mesh for the density of states, spin-polarised): 2.5 to 2.9 min each on 16 vCPUs (Intel Xeon).", "Of these, the runs added for the analysis of the shells (methods run: r²SCAN+rVV10) used 46 vCPU-minutes.", "Of these, the runs added for the analysis of the Fermi level (methods run: r²SCAN+rVV10) used 41 vCPU-minutes.", "A calculation may also rest on runs that weren't added for it."]}}